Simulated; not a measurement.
{"formula": "Ba2AgZn3Sn4", "space_group": "P-4m2", "property": "electric field gradients and quadrupole couplings", "method": {"name": "r²SCAN", "program": "dft", "known_error": "In our tests on 74 crystals, 83 quadrupole couplings of various elements lay typically 10% from the measured ones, and within 25% four times in five, though small ones can be far off."}, "notes": ["The gradients are for atoms at rest. Vzz is the tensor's principal value of largest size. A coupling is the size of eQVzz/h, for the isotope's tabulated quadrupole moment Q (Stone, IAEA, INDC(NDS)-0833, 2021). A site's number counts its element's sites in the structure's order.", "Spin–orbit coupling is left out, which can move the gradients at and beside Sn. In our tests it moved some heavy elements' by next to nothing, and Bi's in Bi₂Se₃ by over half."], "caution": "Some of these results are doubtful; see the notes after them.", "values": {"sites": {"Ba": {"Vzz_1e21_V_per_m2": 2.8, "asymmetry": 0.89, "isotope": "137Ba", "quadrupole_coupling_size_MHz": 16.0, "highest_NQR_line_MHz": 8.99}, "Ag": {"Vzz_1e21_V_per_m2": -2.88, "asymmetry": 0.0}, "Zn1": {"Vzz_1e21_V_per_m2": -1.79, "asymmetry": 0.0, "Vzz_axis": "along c", "isotope": "67Zn", "quadrupole_coupling_size_MHz": 5.29, "highest_NQR_line_MHz": 1.59}, "Zn2": {"Vzz_1e21_V_per_m2": -1.99, "asymmetry": 0.13, "Vzz_axis": "along c (towards a neighbouring Sn)", "isotope": "67Zn", "quadrupole_coupling_size_MHz": 5.86, "highest_NQR_line_MHz": 1.75}, "Sn1": {"Vzz_1e21_V_per_m2": -19.6, "asymmetry": 0.0}, "Sn2": {"Vzz_1e21_V_per_m2": -20.5, "asymmetry": 0.0}, "Sn3": {"Vzz_1e21_V_per_m2": -2.63, "asymmetry": 0.52}}}, "structure": {"cell": {"a": 4.781, "c": 11.319}, "sites": [["Ba", "2g", 0, 0.5, 0.2444], ["Ag", "1a", 0, 0, 0], ["Zn", "1b", 0.5, 0.5, 0], ["Zn", "2g", 0, 0.5, 0.6344], ["Sn", "1c", 0.5, 0.5, 0.5], ["Sn", "1d", 0, 0, 0.5], ["Sn", "2g", 0, 0.5, 0.8711]], "relaxed_in": "r²SCAN", "starting_structure": "a calculated one from the Alexandria database"}, "ground_state": {"method": "r²SCAN", "program": "dft", "energy_above_hull_meV_per_atom": 7, "magnetic_order": "none"}, "notes_on_the_results": {"notes": ["At Ba, Ag, Sn1, Sn2 and Sn3, a coarser mesh of k-points may change the gradient by up to a quarter, or by 0.04 × 10²¹ V/m² where it is small.", "Where the asymmetry is near 1, Vzz's sign and axis say little."]}, "run_times": {"this_property": ["r²SCAN single point with electric field gradients, 2 runs (10 atoms): 21 s (726 k-points) and 32 s (1,440 k-points) on 16 vCPUs (AMD EPYC)."]}}